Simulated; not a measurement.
{"formula": "Nb2MoB6", "space_group": "P6/mmm", "property": "plasma frequency and Fermi velocity", "method": {"name": "r²SCAN", "program": "The DFT code and BoltzTraP2 26.3.1", "known_error": "In our tests on 28 metals, its plasma frequencies missed the measured ones by 13% in the median and were mostly too high, most of all in the magnets Fe and FeSn, at 1.7 and 2.6 times the measured."}, "notes": ["BoltzTraP2 interpolated the bands from 10584 irreducible k-points. The sums over the Fermi surface are at 300 K, without spin–orbit coupling. The plasma frequency is Drude's, unscreened. All electrons are taken to have one mean free path λ, which isn't calculated. Correlations that make electrons heavier are left out.", "These are the figures of the magnetic order that is given, and can change much with that order."], "caution": "The crystal's structure or ground state is in some doubt; see the notes after the results.", "structure": {"cell": {"a": 5.314, "c": 3.343}, "sites": [["Nb", "2c", "1/3", "2/3", 0], ["Mo", "1a", 0, 0, 0], ["B", "6k", 0.3316, 0, 0.5]], "relaxed_in": "r²SCAN", "starting_structure": "a calculated one from the Alexandria database"}, "values": {"plasma_frequency_eV": 5.78, "rms_fermi_velocity_1e5_m_per_s": 5.88, "resistivity_times_mean_free_path_1e-16_ohm_m2": 9.3, "lowest_plasma_frequency_eV": 5.69, "highest_plasma_frequency_eV": 5.96, "resistivity_times_mean_free_path_along_best_axis_1e-16_ohm_m2": 8.96, "resistivity_times_mean_free_path_along_worst_axis_1e-16_ohm_m2": 9.48}, "ground_state": {"method": "r²SCAN", "program": "dft", "energy_above_hull_meV_per_atom": 70, "magnetic_order": "antiferromagnetic", "kind_of_order_is_decided_in_this_method": false}, "notes_on_the_results": {"notes": ["The plasma frequency is 5.69 eV in the ab plane and 5.96 along c, with a root mean square of 5.78. On their own k-mesh, these sums have 0.34 states per eV and atom at the Fermi level.", "The resistivity times λ is 9.48 × 10⁻¹⁶ Ω m² in the ab plane and 8.96 along c, with a harmonic mean of 9.30.", "The remaining notes are on the crystal's structure and ground state.", "The magnetic order is undecided, since the lowest states are too close to rank with confidence. DFT often gives a metal weak moments that the real one lacks, so this one's may not be real."]}, "run_times": {"this_property": ["r²SCAN single point with band energies, 30 runs (18 atoms, 750 k-points, spin-polarised): from 22 s (bands at 90 k-points) to 39 s (bands at 756 k-points) on 16 vCPUs (AMD EPYC), summing to 16 min.", "BoltzTraP2, band interpolation and Boltzmann transport, 4 runs (18 atoms, 20 bands): from 13 s (90 irreducible k-points) to 35 s (1,440 irreducible k-points) on 4 vCPUs (AMD EPYC), summing to 76 s.", "BoltzTraP2, band interpolation and Boltzmann transport, 2 runs (18 atoms, 20 bands): 75 s (3,900 irreducible k-points) and 6.9 min (10,584 irreducible k-points) on 32 vCPUs (AMD EPYC).", "Together these used 8.7 vCPU-hours."]}}